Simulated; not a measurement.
{"formula": "ScNi2Zn2", "space_group": "C2/m", "property": "relaxed structure and formation energy", "method": {"name": "r²SCAN", "program": "dft", "known_error": "On alloys and other crystals with few anions or none in our tests, it missed measured formation enthalpies by 0.05 eV per atom and volumes by 1.5% on average. Its competing phases and elements may have used any of our builds. Put on one zero, their energies agreed within 0.13 meV per atom in nine of ten, but about one magnetic run in fifty ended in another state."}, "notes": ["A learned potential took the relaxation's first steps, and DFT finished it. No distortion of lower symmetry was looked for, except any that an order of spins or orbitals brings, so the crystal may be unstable against one.", "The hull is built from a list of measured and predicted phases of these elements, in the same method. Most of those were relaxed by a learned potential and then loosely by DFT, which in a few left the potential's cell as it was.", "In our tests the cohesive energies of 22 transition metals missed by 0.4 eV per atom on average, and a compound carries its elements' errors in proportion.", "The states at the Fermi level are averaged over about 0.1 eV.", "The formation energy is relative to hcp Sc (ferromagnetic in r²SCAN, unlike the real metal; the moments lower that metal by about 40 meV per Sc atom), ferromagnetic fcc Ni and hcp Zn.", "Our list of phases has no other structure of this formula, so none was compared."], "values": {"formation_energy_eV_per_atom": -0.345, "energy_above_hull_meV_per_atom": 60, "cohesive_energy_eV_per_atom": 3.6, "band_gap_eV": 0.0, "states_at_fermi_level_per_eV_per_atom": 0.52, "unenhanced_sommerfeld_coefficient_mJ_per_K2_per_mol_of_atoms": 1.23, "density_g_per_cm3": 7.13, "volume_Å3_per_atom": 13.65, "magnetic_order": "none", "dimensions_of_bonding": 3, "is_polar": false, "nearest_neighbours_Å": {"Ni–Ni": 2.46, "Ni–Zn": 2.49, "Sc–Ni": 2.62}, "neighbours": {"Sc": "6 Ni (2 at 2.62 and 4 at 2.66 Å) and 8 Zn (2 at 2.84, 2 at 2.86 and 4 at 2.92 Å)", "Ni": "1 Ni at 2.46 Å, 5 Zn at 2.49 to 2.62 Å and 3 Sc (1 at 2.62 and 2 at 2.66 Å)", "Zn": "5 Ni at 2.49 to 2.62 Å, 3 Zn (2 at 2.59 and 1 at 3.23 Å) and 4 Sc (1 at 2.84, 1 at 2.86 and 2 at 2.92 Å)"}, "lowest_mixture_of_other_formulas": [{"formula": "ScNi2Zn3", "space_group": "Imm2", "share_of_atoms": 0.686, "formation_energy_eV_per_atom": -0.379, "structure_is_from": "our own calculations"}, {"formula": "Sc3Ni6Zn2", "space_group": "Im-3m", "share_of_atoms": 0.314, "formation_energy_eV_per_atom": -0.463, "structure_is_from": "Alexandria"}], "energy_above_that_mixture_meV_per_atom": 60}, "structure": {"cell": {"a": 7.313, "b": 4.322, "c": 4.704, "beta": 113.38}, "sites": [["Sc", "2a", 0, 0, 0], ["Ni", "4i", 0.3906, 0, 0.2233], ["Zn", "4i", 0.2409, 0, 0.6463]], "relaxed_in": "r²SCAN", "before_relaxation": {"source": "a calculated one from the Alexandria database", "space_group": "C2/m", "cell": {"a": 7.372, "b": 4.386, "c": 4.753, "beta": 112.89}, "sites": [["Sc", "2a", 0, 0, 0], ["Ni", "4i", 0.3913, 0, 0.2225], ["Zn", "4i", 0.2412, 0, 0.647]]}}, "notes_on_the_results": {"notes": ["No lower state came from starting with parallel or opposed spins."]}, "run_times": {"relaxation_and_ground_state": ["The learned potential PET-OMat, first guess at the structure, which DFT may not use (5 atoms): 9 s on 4 vCPUs (AMD EPYC).", "r²SCAN single point, 9 runs (5 atoms): from 8 s (135 k-points, spin-polarised) to 18 s (1,296 k-points) on 4 vCPUs (AMD EPYC), summing to 1.8 min.", "r²SCAN single point, 4 runs (10 atoms, 240 k-points, spin-polarised, light settings): 8 to 9 s each on 16 vCPUs (AMD EPYC), summing to 35 s.", "r²SCAN relaxation (5 atoms, 567 k-points, 6 steps): 10 s on 16 vCPUs (AMD EPYC).", "r²SCAN single point with band energies (5 atoms, 648 k-points, bands at 826 k-points): 9 s on 16 vCPUs (AMD EPYC).", "Together these used 22 vCPU-minutes."]}}